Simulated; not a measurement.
{"formula": "FeSc2S4", "space_group": "Fd-3m", "property": "a calculation that gave no result", "of": {"calculation": "harmonic phonons", "settings": {"functional": "r2SCAN", "wide": true}}, "method": {"name": "harmonic phonons, for the crystal as relaxed in r²SCAN", "program": "dft"}, "notes": ["The remaining notes are on the crystal's structure and ground state.", "r²SCAN can choose the wrong magnetic order, or give one to a crystal that really has none."], "caution": "Some of these results are doubtful; see the notes after them.", "structure": {"origin_choice": 2, "cell": {"a": 10.501}, "sites": [["Fe", "8a", 0.125, 0.125, 0.125], ["Sc", "16d", 0.5, 0.5, 0.5], ["S", "32e", 0.2544, 0.2544, 0.2544]], "relaxed_in": "r²SCAN", "starting_structure": "a measured one from the Crystallography Open Database"}, "ground_state": {"method": "r²SCAN", "program": "dft", "energy_above_hull_meV_per_atom": 29, "magnetic_order": "antiferromagnetic"}, "notes_on_the_results": {"notes": ["Those differ slightly, which adds to the error of any difference between the runs, and can by itself fail a check.", "It was stopped before it finished.", "The remaining notes are on the crystal's structure and ground state.", "In its magnetic order, a distortion strains the crystal by up to 0.5% and shifts atoms by up to 0.02 Å, which is averaged out in the structure that is given.", "Calculated moments can open a gap as narrow as this crystal's in one that is really a metal, as r²SCAN's do in TaSe₂, though a real gap may also be wider."]}, "run_times": {"this_calculation": ["r²SCAN single point, 26 runs (28 atoms, 192 k-points, spin-polarised): 2.0 to 7.7 min each on 16 vCPUs, summing to 2.5 h.", "r²SCAN single point, with its SCF unconverged, 65 runs (56 atoms, 96 k-points, spin-polarised): 44 min to 2.7 h each on 16 vCPUs, summing to 98 h.", "r²SCAN single point, 5 runs (56 atoms, 96 k-points, spin-polarised): 42 to 55 min each on 16 vCPUs (AMD EPYC), summing to 4.1 h.", "r²SCAN single point, 10 runs (56 atoms, 96 k-points, spin-polarised): 17 to 62 min each on 32 vCPUs, summing to 7.2 h.", "Together these used 1900 vCPU-hours."]}}